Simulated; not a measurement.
{"formula": "LaNiIr", "space_group": "P-6m2", "property": "plasma frequency and Fermi velocity", "method": {"name": "r²SCAN", "program": "The DFT code and BoltzTraP2 26.3.1", "known_error": "In our tests on 28 metals, its plasma frequencies missed the measured ones by 13% in the median and were mostly too high, most of all in the magnets Fe and FeSn, at 1.7 and 2.6 times the measured."}, "notes": ["BoltzTraP2 interpolated the bands from 270 irreducible k-points. The sums over the Fermi surface are at 300 K, without spin–orbit coupling. The plasma frequency is Drude's, unscreened. All electrons are taken to have one mean free path λ, which isn't calculated. Correlations that make electrons heavier are left out."], "structure": {"cell": {"a": 4.147, "c": 4.116}, "sites": [["La", "1a", 0, 0, 0], ["Ni", "1d", "1/3", "2/3", 0.5], ["Ir", "1f", "2/3", "1/3", 0.5]], "relaxed_in": "r²SCAN", "starting_structure": "a calculated one from the Alexandria database"}, "values": {"plasma_frequency_eV": 1.78, "rms_fermi_velocity_1e5_m_per_s": 2.66, "resistivity_times_mean_free_path_1e-16_ohm_m2": 52.4, "lowest_plasma_frequency_eV": 1.63, "highest_plasma_frequency_eV": 2.03, "resistivity_times_mean_free_path_along_best_axis_1e-16_ohm_m2": 52.1, "resistivity_times_mean_free_path_along_worst_axis_1e-16_ohm_m2": 53.0}, "ground_state": {"method": "r²SCAN", "program": "dft", "energy_above_hull_meV_per_atom": 33, "magnetic_order": "none"}, "notes_on_the_results": {"notes": ["The plasma frequency is 1.63 eV in the ab plane and 2.03 along c, with a root mean square of 1.78. On their own k-mesh, these sums have 0.35 states per eV and atom at the Fermi level.", "The resistivity times λ is 52.1 × 10⁻¹⁶ Ω m² in the ab plane and 53.0 along c, with a harmonic mean of 52.4.", "The remaining notes are on the crystal's structure and ground state.", "Another structure of this formula, one from Alexandria in space group Imma, lies 27 meV per atom below the crystal.", "Spin–orbit coupling takes the ground state's density of states at the Fermi level from 0.33 to 0.25 per eV per atom."]}, "run_times": {"this_property": ["r²SCAN single point with band energies, 3 runs (3 atoms, 10×10×10 k-mesh): from 11 s (bands at 96 k-points) to 26 s (bands at 320 k-points) on 4 vCPUs (Intel Xeon), summing to 52 s.", "BoltzTraP2, band interpolation and Boltzmann transport, 2 runs (3 atoms, 4 bands): 4 s (96 irreducible k-points) and 6 s (270 irreducible k-points) on 4 vCPUs (Intel Xeon).", "Together these used 4.1 vCPU-minutes."]}}